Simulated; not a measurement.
{"formula": "RhNbO4", "space_group": "I4_1md", "property": "effective masses", "method": {"name": "r²SCAN without spin–orbit coupling or phonons, as the bare bands' conductivity masses, averaged over each edge's carriers at 300 K", "program": "The DFT code and BoltzTraP2 26.3.1", "known_error": "We have no test on the edges of a gap that may lie between d levels, whose masses depend strongly on the functional."}, "notes": ["A carrier's mass is the harmonic mean over directions.", "The distance to the next band is the least at one k-point, among the states within 0.1 eV of the edge.", "Coordinates of k are in the reciprocal axes of the conventional cell.", "The remaining notes are on the crystal's structure and ground state.", "In our tests on compounds of Rh, Ir, Pd, Pt or Au with oxygen or a halogen, the gap in r²SCAN was typically 30 to 50% narrower than HSE06's, which may itself be too wide."], "caution": "Some of these results are doubtful; see the notes after them.", "values": {"electron_mass_mₑ": 2.7, "electron_masses_by_direction_mₑ": {"in the ab plane": 4.1, "along c": 1.6}, "electron_density_of_states_mass_mₑ": 5.7, "effective_density_of_conduction_states_at_300_K_per_cm3": 3.4e+20, "conduction_bottom_at": "near k = (0, 0, 0.74)", "distance_to_the_next_conduction_band_eV": 0.34, "hole_mass_mₑ": 1.5, "hole_masses_by_direction_mₑ": {"in the ab plane": 1.6, "along c": 1.4}, "hole_density_of_states_mass_mₑ": 2.3, "effective_density_of_valence_states_at_300_K_per_cm3": 8.7e+19, "valence_top_at": "near k = (0, 0, 0.67)", "distance_to_the_next_valence_band_eV": 0.48}, "structure": {"cell": {"a": 6.702, "c": 5.99}, "sites": [["Rh", "4a", 0, 0, 0], ["Nb", "4a", 0, 0, 0.4831], ["O", "8b", 0, 0.1955, 0.7423], ["O", "8b", 0, 0.2043, 0.2599]], "relaxed_in": "r²SCAN", "starting_structure": "a calculated one from the Materials Project"}, "ground_state": {"method": "r²SCAN", "program": "dft", "energy_above_hull_meV_per_atom": 12, "magnetic_order": "none"}, "notes_on_the_results": {"notes": ["The gap of these bands, 1.23 eV, is well under HSE06's with spin–orbit coupling, 2.50, but HSE06 can overstate the gaps of such compounds, so either may be the nearer.", "The remaining notes are on the crystal's structure and ground state.", "The crystal lies 12 meV per atom above another structure of this formula, one from our own calculations in space group P-42_1m."]}, "run_times": {"this_property": ["r²SCAN single point with band energies, 3 runs (12 atoms, 4×4×4 k-mesh): from 7 s (bands at 2 k-points) to 16 s (bands at 73 k-points) on 4 vCPUs (AMD EPYC), summing to 35 s.", "r²SCAN single point with band energies, 4 runs (12 atoms, 4×4×4 k-mesh): from 9 s (bands at 246 k-points) to 28 s (bands at 320 k-points) on 16 vCPUs (AMD EPYC), summing to 59 s.", "BoltzTraP2, band interpolation and Boltzmann transport (12 atoms, 4 bands, 555 irreducible k-points): 23 s on 4 vCPUs (AMD EPYC).", "Together these used 20 vCPU-minutes."]}}